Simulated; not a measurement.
{"fragment": "SiF4", "formula": "SiF4", "face": "W(110)", "about": "Part of a network of reactions for the thermal atomic layer deposition of W on itself. The slab was cut from the crystal at rev-vdW-DF2's lattice (a = 3.172 Å), and is 6.7 Å thick, with its lowest 50% of atoms held. In rev-vdW-DF2's tests of this slab with Cl, CO and an adatom, a finer k-mesh than the energies' moved an energy of adsorption by up to 0.04 eV (2.1%), a wider cell (where the site was the same) by 0.010 eV (0.5%), and more held layers by 0.02 eV (0.8%), where the percentages are of those energies' mean size.", "method": "Plane-wave PAW DFT. rev-vdW-DF2 made the structures and vibrations, from starts that learned potentials proposed, and r²SCAN+rVV10, optB88-vdW and RPBE are single points on those structures. optB88-vdW is close kin to rev-vdW-DF2, so their agreement shows little, and RPBE has no dispersion, so it binds large fragments too weakly. A star marks what is adsorbed. Each fragment is alone in its cell on a clean face, where a film that grows is crowded and rough. Energies are electronic, with no zero-point energy unless they say so. The slab is W64, with its lowest 32 atoms held, in a cell of 1.14 nm² by 25 Å, with a dipole correction. Its k-mesh is 3×3 for structures and 3×3 for energies, which are extrapolated from a Gaussian smearing of 0.2 eV. Each energy had a search for lower electronic states. rev-vdW-DF2's also tested for a magnet, and the other methods have spin only where it found one. Free molecules and solids were relaxed in rev-vdW-DF2 too, in cells and meshes of their own, and each method has one cutoff for them and the slab. Atoms count as bonded within 1.22 times the sum of their covalent radii plus 0.1 Å, and hollows of different stacking aren't told apart. Wavenumbers are with the slab held still, so by the reduced mass the stretch of a bond to one of its atoms is too low, by up to about half where that atom is much the lighter.", "search": "The learned potential PET-MAD relaxed 112 starts, which were made by bringing the free molecule down onto the face, so a form that lies behind a barrier isn't among them. It then tried 96 changes to the lowest. Another learned potential relaxed 144 more starts. DFT relaxed 5 of the proposed structures.", "known_errors": ["Against 9 binding energies of H, O and small molecules on Ru, Rh and Ir, derived from measurements, the mean absolute error was 0.33 eV (29% of the mean size) in rev-vdW-DF2, 0.49 (43%) in r²SCAN+rVV10, 0.33 (29%) in optB88-vdW and 0.29 (25%) in RPBE. In rev-vdW-DF2, all of them were too strong. RPBE's error is mostly that of NH₃ and two alkanes, which it binds too weakly or not at all. In rev-vdW-DF2, 7 differences between them of over 0.2 eV (0.61 on average) were 25% off, and 100% had the right sign. So rev-vdW-DF2 missed our pass mark (0.2 eV and 25%, with differences under 50% off and 85% right in sign). Trends between faces are barely tested. No measured case had a halogen, a precursor or a large ligand, or was on Mo or a compound.", "A random 75 early fragments were searched again, about three times as hard and from another seed. In rev-vdW-DF2 that found a state over 0.1 eV lower (3% of a mean formation energy) in 6 of them, by at most 0.8 eV. The larger ones among them had had about 50 to 65 starts on PET-MAD, where later ones have 112."], "adsorption_energy_eV": {"reaction": "SiF4(g) → SiF4*", "rev-vdW-DF2": -0.22, "r²SCAN+rVV10": -0.32, "optB88-vdW": -0.3, "RPBE": 0.12, "range": "0.44 eV, 183% of their mean size (0.10 eV without RPBE)", "signs": "differ, but only by RPBE's"}, "formation_energy_eV": {"reaction": "4 HF(g) + SiH4(g) → SiF4* + 4 H2(g)", "rev-vdW-DF2": -5.37, "r²SCAN+rVV10": -5.86, "optB88-vdW": -5.65, "RPBE": -4.51, "range": "1.35 eV, 25% of their mean size (0.49 eV without RPBE)", "signs": "agree"}, "desorption": {"about": "Whole, by detailed balance with an ideal gas, assuming that every collision sticks with no barrier, on 15 sites a nm². It may react sooner. The adsorbate's atoms vibrate harmonically on a rigid slab, with imaginary modes and those under 50 cm⁻¹ raised to that, which understates the entropy of what is loosely bound.", "°C": [200, 300, 400], "rev-vdW-DF2_zero_point_change_on_adsorbing_eV": 0.01, "free_energy_of_adsorption_at_10_Pa_eV": {"rev-vdW-DF2": [0.85, 1.06, 1.26], "r²SCAN+rVV10": [0.75, 0.95, 1.16], "optB88-vdW": [0.77, 0.98, 1.19]}, "log10_rate_constant_per_s": {"rev-vdW-DF2": [12.9, 13.1, 13.3], "r²SCAN+rVV10": [11.8, 12.2, 12.5], "optB88-vdW": [12.1, 12.5, 12.7], "range": [1.1, 0.9, 0.8]}, "unbound_at_this_structure_or_too_weakly_bound_for_a_rate_in": ["RPBE"]}, "in_rev-vdW-DF2": {"bonded": "no bond to the slab", "bonds_to_the_slab_Å": "none, and the nearest contact is 3.35 Å", "own_bonds_Å": {"F1–Si2": 1.57, "Si2–F3": 1.58, "Si2–F4": 1.58, "Si2–F5": 1.58}, "bader_charge_e": -0.09, "bader_charges_e": {"F1": -0.83, "Si2": 3.31, "F3": -0.86, "F4": -0.86, "F5": -0.86}, "work_function_eV": {"clean": 5.02, "with_it": 4.95}, "largest_move_of_a_slab_atom_Å": 0.0, "wavenumbers_cm-1": "18 18 31 31 39 45 247 247 347 362 362 746 964 967 978", "structure_Å": "F1 0.00 0.00 5.48; Si2 -0.03 0.04 3.91; F3 -1.39 -0.58 3.40; F4 0.09 1.54 3.43; F5 1.18 -0.80 3.35"}, "run_times": ["a search for a fragment's poses with the learned potential PET-MAD (69 atoms): 247 s on 16 vCPUs (Intel Xeon).", "relaxations with a learned potential, and not DFT (69 atoms): 15 s on one shared H100.", "rev-vdW-DF2 relaxation of a slab, 6 runs (64 to 69 atoms): 78 to 935 s each on 16 vCPUs (AMD EPYC, Intel Xeon).", "rev-vdW-DF2 single point on a slab, with a search for lower electronic states, 3 runs (64 to 69 atoms): 122 to 324 s each on 16 vCPUs (AMD EPYC, Intel Xeon).", "r²SCAN+rVV10 single point on a slab, with a search for lower electronic states, 2 runs (64 to 69 atoms): 151 to 155 s each on 16 vCPUs (AMD EPYC).", "optB88-vdW single point on a slab, with a search for lower electronic states, 2 runs (64 to 69 atoms): 45 to 176 s each on 16 vCPUs (AMD EPYC, Intel Xeon).", "RPBE single point on a slab, with a search for lower electronic states, 2 runs (64 to 69 atoms): 29 to 54 s each on 16 vCPUs (AMD EPYC, Intel Xeon).", "rev-vdW-DF2 force constants of an adsorbate by finite differences in the DFT code (69 atoms): 858 s on 16 vCPUs (AMD EPYC)."]}